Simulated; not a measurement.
{"material": "amorphous SiO₂/largely crystalline HfO₂ with an oxide layer of 50% Ga and 50% In", "family": "dipole layers between amorphous silica and largely crystalline hafnia", "design": {"dopant": "Ga", "codopant": "In", "share": 50}, "added_cations_1e14_per_cm2": {"Ga": 3.63, "In": 3.63}, "method": "Learned potentials made this structure. NEP89 quenched the two films, and PET-MAD relaxed them, and then, with every mass set to 25 u, melted the middle of the stack at 5000 K, held it at 3200 K for 4.5 ps, cooled it to 1400 K in 9 ps and then to 100 K, and relaxed it. r²SCAN at 500 eV (PAW, Γ point, dipole correction) then relaxed it for up to 12 steps, towards 0.12 eV/Å. Atoms tagged 0 stayed where the potentials put them, and those tagged 2 moved as one body. The undoped stacks' and crystalline oxides' values were calculated beforehand in the DFT code, with the same PAW files. A threshold shift is the vacuum step of a blank, which is the same stack with a layer of HfO₂, less this stack's.", "check_against_measurements": "This method missed its check: for six elements, differences between mean shifts were 0.32 V off, where 0.25 was allowed and predicting no change gives 0.44. That supports a large change's direction, and not its size. The other quantities are unchecked. No measured shift was compared for Ga. No measured shift was compared for In.", "limits": "There is no silicon channel, gate metal or fixed charge, and the layer was put at the interface by hand. The potentials have no explicit long-range electrostatics. PET-MAD's energies favour large dipoles more than r²SCAN's do, so it probably exaggerates differences between layers. The slab's free faces can set its gap. The melt's height is fixed by an assumed volume for each oxide, which the added thickness mostly repeats.", "note": "This is one small glass. Its step scatters from glass to glass by 0.6 to 1.2 V, depending on the layer, so only the mean of many is a prediction. A state's shares are as the DFT code divides it among the atoms, and another division would give other shares.", "zero_of_the_shifts": "The blank only adds HfO₂ to HfO₂, which should shift nothing, yet its vacuum step lies 0.26 ± 0.05 V from that of the stack with no layer, for an unknown cause. So the zero of these shifts is unsure by about that much, and those from the blank were mostly more negative than the measured ones. This layer's mean shift is negative from the blank and positive from the stack with no layer, so the calculation doesn't show which way it moves a threshold.", "threshold_shift_of_all_cells_V": {"mean": -0.091, "standard_error": 0.069, "cells": 128, "mean_from_the_stack_with_no_layer": 0.173}, "r2SCAN": {"vacuum_step_hafnia_less_silica_eV": -1.319, "slab_gap_eV": 3.12, "highest_filled_state_shares": {"Si": 0.02, "O": 0.94, "Hf": 0.01, "Ga": 0.01, "In": 0.02}, "lowest_empty_state_shares": {"Si": 0.02, "O": 0.54, "Hf": 0.06, "Ga": 0.06, "In": 0.32}, "threshold_shift_V": -0.547, "largest_force_left_eV_per_angstrom": 0.068, "dopants": {"Ga": {"effective_coordination_number": 4.13, "oxygen_bond_angstrom": 1.881, "share_of_its_oxygens_on_Si": 0.2, "share_of_its_oxygens_on_Hf": 0.53}, "In": {"effective_coordination_number": 4.79, "oxygen_bond_angstrom": 2.15, "share_of_its_oxygens_on_Si": 0.33, "share_of_its_oxygens_on_Hf": 0.5}}, "Si_O_Si_bridges": 44, "oxygens_on_one_Si": 8, "O_O_bonds": 0}, "structure_from_the_learned_potentials": {"cell_angstrom": [10.5, 10.5, 29.0], "elements": "Si O O O O Si O Si O O O O O O O O Si O O O O Si Si O Si Si Si Si O O O O O O O O O Si O O O Si Si O O O Si O Si Si Si Si O O Si O O O O O O O Si Si O O Si Si O Si O O O O O O O Hf O O O O O O Hf Hf Hf Hf Hf Hf Hf O O Hf Hf Hf Hf Hf Hf Hf Hf Hf Hf O O O O O Hf O O O Hf O O Hf O O O O O O O O O O O O O Hf O O Hf O O O O O Hf O O O O O O Ga In In O O O O O Ga O O O O O In In O Ga Ga", "tags": "00000110011001011111111110001000100000011011111001110100100101001111111022111212111212111222212111111221221221112122111222122212221122221112211211111111111111111111", "positions_angstrom": [[9.438, 1.567, 7.45], [3.667, 6.087, 7.61], [10.252, 8.343, 5.83], [7.912, 2.169, 7.603], [0.241, 3.894, 8.732], [0.448, 6.496, 12.289], [3.981, 1.394, 13.898], [0.986, 3.529, 7.358], [6.335, 0.138, 7.365], [7.722, 4.065, 13.204], [5.796, 10.331, 11.446], [3.45, 8.221, 9.133], [4.907, 9.695, 5.473], [0.97, 1.973, 11.097], [9.073, 8.654, 8.329], [0.693, 3.036, 17.962], [9.063, 4.506, 12.369], [6.669, 2.37, 11.596], [0.756, 5.631, 10.909], [8.871, 2.105, 15.892], [1.198, 6.278, 13.694], [6.138, 6.529, 10.614], [3.702, 1.042, 15.442], [9.372, 6.076, 12.669], [10.175, 4.989, 9.812], [6.342, 1.71, 7.72], [2.511, 9.424, 8.543], [1.383, 8.343, 6.033], [0.554, 8.087, 11.983], [2.467, 2.821, 7.481], [5.47, 8.047, 7.413], [5.261, 2.635, 6.904], [5.914, 4.066, 16.254], [9.355, 0.16, 6.67], [1.267, 4.969, 6.684], [10.402, 2.577, 6.594], [9.43, 6.233, 9.07], [3.481, 10.419, 5.885], [10.253, 1.352, 8.844], [1.793, 10.35, 9.646], [4.873, 6.279, 9.681], [2.72, 5.62, 6.363], [3.836, 2.547, 12.794], [9.041, 4.256, 10.753], [5.845, 1.627, 9.29], [6.001, 7.692, 11.693], [0.856, 2.474, 12.629], [7.583, 8.795, 6.085], [6.082, 9.27, 6.55], [5.614, 1.351, 10.865], [5.363, 9.025, 12.383], [8.634, 7.575, 9.436], [2.229, 6.995, 5.6], [10.065, 10.403, 11.062], [9.071, 9.065, 6.741], [2.196, 9.582, 5.315], [10.334, 3.683, 12.87], [1.453, 8.596, 7.639], [3.56, 4.339, 5.697], [7.131, 7.036, 9.436], [3.37, 10.364, 7.525], [8.758, 8.217, 10.904], [4.518, 7.212, 8.422], [3.714, 2.834, 6.384], [3.772, 8.871, 12.591], [10.051, 4.458, 15.523], [9.752, 9.053, 11.86], [6.383, 3.815, 12.273], [2.324, 3.094, 12.956], [0.536, 0.759, 10.118], [4.136, 1.895, 11.33], [3.457, 1.497, 5.454], [0.403, 9.767, 21.659], [3.907, 1.993, 21.867], [7.938, 5.602, 17.731], [6.796, 0.596, 18.224], [5.634, 8.897, 19.93], [7.406, 0.521, 23.248], [4.302, 1.12, 18.91], [7.402, 9.766, 21.66], [2.488, 1.907, 16.172], [5.795, 5.925, 19.57], [1.966, 10.417, 18.003], [5.654, 6.927, 23.678], [7.586, 4.5, 19.499], [3.905, 0.519, 23.246], [0.337, 6.297, 15.525], [7.541, 9.793, 19.54], [2.155, 7.246, 18.249], [2.154, 8.358, 22.143], [9.155, 3.111, 22.163], [9.153, 4.485, 23.632], [2.156, 1.671, 23.683], [9.221, 7.167, 18.252], [5.655, 8.357, 22.143], [0.465, 9.93, 19.523], [2.393, 1.998, 18.487], [5.606, 2.348, 17.849], [5.579, 7.439, 18.282], [4.006, 4.745, 19.526], [3.637, 9.924, 19.587], [7.404, 5.777, 23.258], [3.904, 5.778, 23.257], [3.975, 6.04, 17.747], [9.154, 6.926, 23.678], [5.653, 9.732, 23.61], [5.938, 7.182, 16.283], [2.152, 4.485, 23.632], [5.656, 3.109, 22.164], [4.958, 3.719, 13.038], [9.295, 0.346, 18.751], [1.986, 0.721, 20.136], [0.404, 5.777, 23.256], [3.83, 3.439, 18.021], [3.902, 4.517, 21.678], [0.405, 0.521, 23.246], [9.195, 7.31, 15.914], [5.914, 8.933, 13.94], [0.384, 8.416, 18.11], [0.403, 4.519, 21.677], [5.654, 4.486, 23.632], [7.405, 4.519, 21.677], [2.086, 8.507, 20.003], [0.405, 1.996, 21.868], [9.157, 9.73, 23.611], [2.153, 6.927, 23.676], [3.19, 9.963, 15.432], [3.905, 7.241, 21.861], [0.403, 7.24, 21.86], [9.155, 8.356, 22.143], [9.196, 8.613, 20.031], [9.236, 3.385, 20.066], [2.156, 3.11, 22.163], [9.155, 1.669, 23.685], [7.404, 7.24, 21.86], [7.406, 1.995, 21.869], [9.361, 5.873, 19.751], [7.482, 8.322, 18.14], [0.425, 4.488, 19.469], [5.657, 1.67, 23.685], [2.156, 9.732, 23.612], [2.204, 3.362, 20.046], [0.344, 1.428, 13.774], [3.9, 9.766, 21.658], [0.189, 0.155, 15.988], [9.514, 0.2, 14.573], [3.667, 8.063, 14.476], [0.459, 2.491, 15.864], [5.703, 3.392, 19.924], [2.179, 5.807, 19.63], [5.046, 1.302, 16.253], [0.526, 5.923, 17.63], [9.14, 9.401, 13.32], [8.364, 0.885, 17.193], [8.088, 10.209, 15.726], [3.856, 8.516, 18.114], [3.821, 6.075, 14.732], [7.529, 3.041, 18.044], [1.853, 7.762, 16.077], [8.036, 4.078, 16.217], [7.382, 8.353, 15.283], [6.433, 5.103, 11.302], [1.595, 9.612, 16.38], [4.884, 5.548, 16.037]]}, "structure_after_r2SCAN": {"cell_angstrom": [10.5, 10.5, 29.0], "elements": "Si O O O O Si O Si O O O O O O O O Si O O O O Si Si O Si Si Si Si O O O O O O O O O Si O O O Si Si O O O Si O Si Si Si Si O O Si O O O O O O O Si Si O O Si Si O Si O O O O O O O Hf O O O O O O Hf Hf Hf Hf Hf Hf Hf O O Hf Hf Hf Hf Hf Hf Hf Hf Hf Hf O O O O O Hf O O O Hf O O Hf O O O O O O O O O O O O O Hf O O Hf O O O O O Hf O O O O O O Ga In In O O O O O Ga O O O O O In In O Ga Ga", "tags": "00000110011001011111111110001000100000011011111001110100100101001111111022111212111212111222212111111221221221112122111222122212221122221112211211111111111111111111", "positions_angstrom": [[9.438, 1.567, 7.45], [3.667, 6.087, 7.61], [10.252, 8.343, 5.83], [7.912, 2.169, 7.603], [0.241, 3.894, 8.732], [0.77, 6.517, 12.173], [4.404, 1.417, 13.826], [0.986, 3.529, 7.358], [6.335, 0.138, 7.365], [7.938, 4.172, 13.179], [6.132, 10.366, 11.396], [3.45, 8.221, 9.133], [4.907, 9.695, 5.473], [1.134, 2.021, 10.988], [9.073, 8.654, 8.329], [1.437, 2.992, 17.87], [9.326, 4.522, 12.388], [6.904, 2.422, 11.561], [0.929, 5.646, 10.778], [9.567, 2.033, 15.733], [1.698, 6.297, 13.461], [6.213, 6.543, 10.577], [4.351, 1.004, 15.375], [9.748, 6.062, 12.72], [10.253, 5.027, 9.782], [6.342, 1.71, 7.72], [2.511, 9.424, 8.543], [1.383, 8.343, 6.033], [0.778, 8.101, 11.818], [2.467, 2.821, 7.481], [5.47, 8.047, 7.413], [5.261, 2.635, 6.904], [6.673, 4.033, 16.161], [9.355, 0.16, 6.67], [1.267, 4.969, 6.684], [10.402, 2.577, 6.594], [9.43, 6.233, 9.07], [3.481, 10.419, 5.885], [10.253, 1.352, 8.844], [1.801, 10.339, 9.643], [4.915, 6.3, 9.687], [2.72, 5.62, 6.363], [4.105, 2.567, 12.761], [9.193, 4.303, 10.791], [5.94, 1.661, 9.288], [6.165, 7.678, 11.683], [1.12, 2.45, 12.541], [7.583, 8.795, 6.085], [6.082, 9.27, 6.55], [5.846, 1.381, 10.863], [5.734, 9.088, 12.373], [8.676, 7.591, 9.447], [2.229, 6.995, 5.6], [10.136, 10.448, 11.1], [9.071, 9.065, 6.741], [2.196, 9.582, 5.315], [10.523, 3.58, 12.852], [1.453, 8.596, 7.639], [3.56, 4.339, 5.697], [7.162, 7.115, 9.402], [3.37, 10.364, 7.525], [8.892, 8.198, 10.926], [4.518, 7.212, 8.422], [3.714, 2.834, 6.384], [4.162, 8.997, 12.684], [10.813, 4.386, 15.444], [9.948, 9.03, 11.825], [6.615, 3.872, 12.228], [2.578, 3.081, 12.908], [0.579, 0.788, 10.102], [4.362, 1.892, 11.31], [3.457, 1.497, 5.454], [1.229, 9.72, 21.516], [4.733, 1.946, 21.724], [8.737, 5.537, 17.606], [7.532, 0.559, 18.173], [6.43, 8.835, 19.791], [8.232, 0.474, 23.105], [5.055, 1.071, 18.736], [8.228, 9.72, 21.518], [3.182, 1.9, 16.13], [6.598, 5.88, 19.417], [2.703, 10.391, 17.897], [6.48, 6.881, 23.536], [8.388, 4.43, 19.357], [4.731, 0.472, 23.104], [1.063, 6.241, 15.389], [8.337, 9.725, 19.411], [2.958, 7.19, 18.116], [2.98, 8.311, 22.001], [9.981, 3.064, 22.02], [9.978, 4.438, 23.49], [2.981, 1.624, 23.54], [10.012, 7.121, 18.107], [6.48, 8.311, 22.0], [1.258, 9.893, 19.402], [3.163, 1.964, 18.379], [6.36, 2.295, 17.693], [6.38, 7.393, 18.129], [4.811, 4.703, 19.393], [4.437, 9.875, 19.443], [8.229, 5.73, 23.115], [4.73, 5.731, 23.115], [4.759, 6.0, 17.619], [9.979, 6.88, 23.536], [6.479, 9.685, 23.468], [6.73, 7.115, 16.116], [2.978, 4.438, 23.489], [6.481, 3.063, 22.021], [5.187, 3.771, 12.98], [10.069, 0.312, 18.645], [2.802, 0.671, 20.03], [1.23, 5.73, 23.114], [4.613, 3.404, 17.895], [4.728, 4.471, 21.536], [1.231, 0.474, 23.104], [9.953, 7.26, 15.78], [6.456, 8.965, 13.856], [1.18, 8.406, 17.931], [1.229, 4.472, 21.534], [6.48, 4.439, 23.489], [8.23, 4.473, 21.534], [2.884, 8.46, 19.85], [1.23, 1.949, 21.725], [9.983, 9.683, 23.469], [2.979, 6.88, 23.534], [3.869, 9.937, 15.436], [4.73, 7.194, 21.719], [1.229, 7.194, 21.717], [9.98, 8.31, 22.001], [10.02, 8.564, 19.886], [10.038, 3.34, 19.924], [2.982, 3.063, 22.021], [9.981, 1.623, 23.542], [8.23, 7.194, 21.718], [8.232, 1.948, 21.726], [10.152, 5.838, 19.621], [8.274, 8.255, 18.025], [1.22, 4.463, 19.333], [6.483, 1.623, 23.543], [2.981, 9.686, 23.469], [3.009, 3.331, 19.917], [0.782, 1.309, 13.624], [4.725, 9.719, 21.516], [0.881, 0.124, 15.86], [10.06, 0.195, 14.556], [4.287, 8.02, 14.476], [1.161, 2.404, 15.788], [6.513, 3.341, 19.771], [2.99, 5.773, 19.503], [5.755, 1.297, 16.079], [1.312, 5.887, 17.517], [9.494, 9.308, 13.368], [9.086, 0.913, 17.15], [8.733, 10.148, 15.759], [4.648, 8.473, 17.957], [4.491, 6.024, 14.664], [8.332, 2.95, 17.882], [2.573, 7.701, 15.919], [8.78, 4.048, 16.077], [8.089, 8.346, 15.044], [6.602, 5.119, 11.211], [2.232, 9.542, 16.317], [5.637, 5.503, 15.903]]}, "run_times": ["melt and quench of 2 cells with the learned potential PET-MAD, 64 runs (164 atoms): 2,065 to 4,685 s each on 4 vCPUs (AMD EPYC, Intel Xeon).", "r²SCAN relaxation, 128 runs (164 atoms): 97 to 764 s each on 16 vCPUs (AMD EPYC, Intel Xeon).", "HSE06 single point, 4 runs (164 atoms): 404 to 773 s each on 16 vCPUs (AMD EPYC, Intel Xeon)."]}